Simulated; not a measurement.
{"formula": "CsVMo2O8", "space_group": "P-3m1", "property": "band gap and magnetic moments under pressure", "method": {"name": "r²SCAN+U (U = 1 eV on V and 2.7 eV on Mo), from cells of slightly less and more volume with the shape and atoms relaxed, at 0 K", "program": "dft", "known_error": "In our tests of r²SCAN on nine mostly stiff crystals without moments, the gap's dE/d ln V was on average 1.0 eV from the measured one and its dE/dP 7 meV per GPa, though a soft crystal's error per GPa can be many times that, and those tests say nothing of a magnet's slopes."}, "notes": ["The remaining notes are on the crystal's structure and ground state.", "In our tests on oxides, the gap in r²SCAN with a U missed measured ones by 0.5 eV on average, and was about as often too wide as too narrow.", "r²SCAN+U can choose the wrong magnetic order, or give one to a crystal that really has none."], "caution": "Some of these results are doubtful; see the notes after them.", "values": {"gap_slope_with_pressure_meV_per_GPa": -27.1, "gap_slope_with_log_volume_eV": 0.65, "least_direct_gap_slope_with_log_volume_eV": 0.65, "log_moment_slope_with_log_volume": 0.03, "hydrostatic_bulk_modulus_GPa": 24.0}, "structure": {"cell": {"a": 5.716, "c": 8.041}, "sites": [["Cs", "1a", 0, 0, 0], ["V", "1b", 0, 0, 0.5], ["Mo", "2d", "1/3", "2/3", 0.2863], ["O", "2d", "1/3", "2/3", 0.072], ["O", "6i", 0.1625, 0.8375, 0.3554]], "relaxed_in": "r²SCAN+U (U = 1 eV on V and 2.7 eV on Mo)", "starting_structure": "a measured one from the Crystallography Open Database"}, "ground_state": {"method": "r²SCAN+U", "program": "dft", "energy_above_hull_meV_per_atom": 5, "band_gap_eV": 1.36, "magnetic_order": "antiferromagnetic"}, "notes_on_the_results": {"notes": ["With 2% less and more volume (steps of 0.02 in ln V), and the shape and atoms relaxed, in the same magnetic order, the pressure changes by +0.53 and −0.43 GPa, which is a bulk modulus of 24.0 GPa. Each 1% of volume changes a by 0.08% and c by 0.84%.", "The r²SCAN+U gap changes by −13 meV when squeezed and by +13 meV when stretched, so dE/d ln V is 0.65 eV and dE/dP is −27.1 meV per GPa.", "The gap stays direct, so the least direct gap has nearly the same slope.", "The integral of the spin density's size, which is 0.17 μB per atom, changes by −0.06% when squeezed and by +0.06% when stretched, so d ln m/d ln V is 0.03.", "Its elastic constants didn't settle whether the structure is mechanically stable, and these results are for it with its symmetry kept.", "A slope of under 1 eV in the volume is within the method's error, so even its sign is unsure."]}, "run_times": {"this_property": ["r²SCAN+U relaxation in a fixed cell, 7 runs (24 atoms, 96 k-points, spin-polarised): from 42 s (3 steps) to 2.0 min (7 steps) on 16 vCPUs (AMD EPYC), summing to 8.8 min.", "r²SCAN+U single point with band energies, 3 runs (24 atoms, 96 k-points, bands at 50 k-points, spin-polarised): 35 to 42 s each on 16 vCPUs (AMD EPYC), summing to 1.9 min.", "Together these used 2.9 vCPU-hours."]}}